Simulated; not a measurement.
{"formula": "CdS", "space_group": "F-43m", "property": "the elastic constants, and the bulk, shear and Young's moduli", "method": {"name": "small strains, starting from the crystal as relaxed in SCAN", "program": "VASP 6.6.1", "run_in": "SCAN", "as_run": ["VASP strained the relaxed crystal, in SCAN."], "in_general": "The cell is strained slightly along each independent direction, its atoms are relaxed, and the elastic constants are read from the stresses, in the ground state's own method and magnetic order. The moduli are Hill's means for a dense polycrystal at 0 K. They say how a perfect crystal gives at first, and nothing of when it yields or breaks. Our DFT code, VASP or ABINIT gives the forces and stresses, and our own scripts fit the constants to them. Outside our DFT code they also relax the atoms, and they correct VASP's stress for its cutoff."}, "notes": ["VASP strained the relaxed crystal, in SCAN."], "values": {"bulk_modulus_in_GPa": 61, "shear_modulus_in_GPa": 18, "Young's_modulus_in_GPa": 48}, "structure": {"cell": {"a": 5.859}, "sites": [["Cd", "4a", 0, 0, 0], ["S", "4c", 0.25, 0.25, 0.25]], "relaxed_in": "SCAN", "starting_structure": "a measured one from the Crystallography Open Database"}, "notes_on_the_results": {"notes": ["Elastic constants in GPa (atoms relaxed under strains of about 1%): C₁₁ = 74.2, C₁₂ = 55.2, C₄₄ = 26.8.", "A polycrystal, by Hill's mean: bulk modulus 61.5 GPa, shear modulus 17.7 GPa, Young's modulus 48.4 GPa, Poisson's ratio 0.37."]}, "run_times": {"this_calculation": ["The learned potential PET-OMat, finite-difference Hessian to precondition DFT's relaxation, 2 runs (2 atoms): 9 s each on 4 vCPUs (Intel Xeon).", "VASP, SCAN relaxation in a fixed cell for the elastic constants, 2 runs (2 atoms, 7×7×7 k-mesh): 94 s (2 steps) and 2.1 min (3 steps) on 4 vCPUs (AMD EPYC).", "Together these used 16 vCPU-minutes."]}}